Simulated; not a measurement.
{"material": "amorphous Ge₃₁Te₅₆Se₁₃", "nominal_atomic_percent": {"Ge": 31.0, "Se": 13.0, "Te": 56.0}, "how_its_cells_were_made": "A learned potential (a NEP) cooled 6 melts of about 100 atoms (starting temperature 1200 K) at 0.7 K/ps, under 0.3 GPa, and another, PET-MAD, annealed them. VASP, in r²SCAN+rVV10 without spin, then relaxed each glass's atoms and volume at 0 K. The melts were cooled under a load, which was chosen to bring six trial glasses near their measured densities. So fast a quench leaves more disorder than a real glass has, and the composition may really crystallise or unmix.", "cell": "Number 4 of 6. One cell's values scatter about the glass's.", "atoms_in_the_cell": {"Ge": 31, "Se": 13, "Te": 56}, "structure": {"method": "A learned potential's quench, last relaxed in r²SCAN+rVV10 by our DFT code.", "cubic_cell_side_angstrom": 14.944, "positions_angstrom": {"Ge": [[0.78, 0.97, 3.96], [0.79, 8.22, 11.85], [2.35, 4.86, 10.19], [2.13, 2.51, 2.41], [13.89, 13.66, 12.4], [12.18, 10.51, 10.91], [5.7, 13.61, 11.64], [3.75, 0.45, 0.23], [1.25, 2.2, 8.14], [3.07, 8.33, 7.63], [8.52, 1.62, 10.15], [12.09, 6.38, 1.6], [14.91, 7.82, 14.23], [11.97, 0.67, 9.36], [9.87, 3.52, 2.14], [4.82, 2.17, 8.77], [4.21, 6.73, 12.74], [3.87, 6.87, 4.64], [3.57, 1.52, 11.02], [10.38, 9.12, 5.74], [7.01, 12.52, 14.54], [2.99, 13.48, 13.65], [14.72, 0.02, 0.55], [4.97, 10.56, 5.03], [2.86, 6.58, 1.12], [6.08, 13.19, 3.08], [13.03, 11.81, 4.86], [8.96, 12.47, 10.9], [12.12, 0.23, 3.39], [10.56, 4.85, 13.41], [8.87, 10.22, 12.25]], "Se": [[8.85, 7.81, 4.42], [7.2, 14.22, 1.26], [10.51, 0.88, 11.26], [11.59, 4.79, 3.27], [1.63, 8.6, 0.78], [2.82, 5.32, 14.03], [4.78, 11.77, 13.91], [5.26, 8.44, 6.15], [4.56, 5.53, 10.72], [1.69, 1.83, 0.12], [13.6, 0.81, 13.42], [8.05, 13.85, 12.86], [2.81, 4.19, 7.98]], "Te": [[12.93, 5.15, 12.43], [12.6, 7.83, 5.79], [14.32, 10.31, 6.59], [10.04, 6.79, 0.1], [3.23, 0.52, 7.38], [10.38, 2.6, 14.71], [6.98, 14.29, 5.24], [5.21, 12.58, 6.67], [9.37, 5.78, 5.87], [7.13, 5.37, 7.42], [6.53, 6.98, 13.89], [6.74, 8.97, 11.33], [4.21, 4.05, 4.7], [9.76, 1.32, 3.63], [7.6, 4.78, 2.57], [9.27, 9.54, 8.05], [14.01, 13.94, 9.75], [6.46, 11.45, 9.98], [0.48, 3.13, 5.61], [6.68, 14.89, 9.32], [6.36, 4.34, 0.21], [12.91, 3.13, 9.03], [12.93, 9.34, 14.76], [1.58, 8.22, 5.35], [6.82, 10.7, 3.21], [10.81, 8.5, 11.72], [12.97, 8.63, 2.53], [4.7, 2.06, 2.48], [4.97, 7.48, 2.31], [13.32, 14.3, 5.63], [12.71, 3.29, 6.33], [10.48, 11.42, 4.52], [6.43, 3.01, 6.12], [1.4, 5.14, 2.74], [8.52, 10.42, 14.88], [9.31, 5.25, 11.15], [14.13, 5.31, 14.94], [5.1, 1.56, 13.16], [14.73, 10.25, 10.48], [3.25, 9.07, 12.08], [2.88, 10.97, 8.34], [1.36, 2.9, 11.53], [11.15, 11.44, 8.63], [13.75, 1.97, 2.35], [11.69, 12.29, 12.77], [7.41, 3.36, 11.68], [0.55, 6.65, 9.79], [3.47, 13.32, 2.81], [12.04, 13.23, 1.61], [14.27, 11.92, 2.56], [0.69, 12.17, 13.84], [10.3, 0.04, 7.4], [2.74, 13.93, 11.06], [9.21, 2.53, 7.78], [1.22, 12.54, 6.75], [2.7, 10.67, 3.69]]}}, "density": {"method": "The volume that VASP's r²SCAN+rVV10 gave after the learned potential's quench.", "known_error": "It was about 4% under the measured density in 32 chalcogenide glasses and films.", "g_per_cm3": 5.19}, "thermal_conductivity": {"method": "Calculated by the harmonic theory of Allen and Feldman, in r²SCAN+rVV10 without spin, by our plane-wave PAW DFT code. That relaxed the cell's atoms again at its volume, to 0.003 eV/Å, and found its force constants by perturbation theory, at 300 eV and Γ. They were interpolated to 4×4×4 wavevectors. The long-ranged forces of the Born charges are left out in this cell, where the filled and empty levels at that k-point, which may be a defect's, lie within 0.5 eV, and the levels there are smeared by 0.05 eV. A mode's diffusivity sums its couplings to the others by the heat flux, and we gave that sum's delta function a Gaussian's standard deviation of 0.3 meV, which is four spacings of the lower half of the modes. The modes have Bose–Einstein statistics, and the structure is frozen at every temperature. Anharmonicity, the long free paths of sound waves, any electrons' heat and a film's interfaces are left out.", "known_error": "It usually reads low, and it failed its check on changes. For about 35 chalcogenide glasses and films at room temperature, it gave a median of about 0.75 of the measured value, and 0.6 to 1.15 for eight in ten. Most bulk selenides read about 0.7, as did Ge₂Sb₂Te₅, the best-measured film, while one laboratory's films and two Te-rich glasses mostly read high. It followed the changes among bulk Ge–Ga–Se glasses, but among like tellurides it did worse than assuming none. Other temperatures are unchecked, and many such glasses soften or crystallise below 600 K.", "at_300_k_w_per_m_k": 0.127, "along_x_y_and_z_at_300_k_w_per_m_k": [0.127, 0.125, 0.129], "by_temperature_w_per_m_k": {"100 K": 0.12, "150 K": 0.124, "200 K": 0.126, "250 K": 0.127, "300 K": 0.127, "400 K": 0.128, "500 K": 0.128, "600 K": 0.128}}, "run_times": ["r²SCAN+rVV10 relaxation, perturbation theory and Allen–Feldman sums in our DFT code (100 atoms): 3,005 s on 16 vCPUs (AMD EPYC)."]}